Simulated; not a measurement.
{"material": "amorphous SiO₂/largely crystalline HfO₂ with an oxide layer of 75% W and 25% Sr", "family": "dipole layers between amorphous silica and largely crystalline hafnia", "design": {"dopant": "W", "codopant": "Sr", "share": 25}, "added_cations_1e14_per_cm2": {"Sr": 1.81, "W": 5.44}, "method": "Learned potentials made this structure. NEP89 quenched the two films, and PET-MAD relaxed them, and then, with every mass set to 25 u, melted the middle of the stack at 5000 K, held it at 3200 K for 4.5 ps, cooled it to 1400 K in 9 ps and then to 100 K, and relaxed it. r²SCAN at 500 eV (PAW, Γ point, dipole correction) then relaxed it for up to 12 steps, towards 0.12 eV/Å. Atoms tagged 0 stayed where the potentials put them, and those tagged 2 moved as one body. The undoped stacks' and crystalline oxides' values were calculated beforehand in the DFT code, with the same PAW files. A threshold shift is the vacuum step of a blank, which is the same stack with a layer of HfO₂, less this stack's.", "check_against_measurements": "This method missed its check: for six elements, differences between mean shifts were 0.32 V off, where 0.25 was allowed and predicting no change gives 0.44. That supports a large change's direction, and not its size. The other quantities are unchecked. Measured with Sr alone, in other stacks: the most negative of five caps of unknown dose (Kirsch et al., Applied Physics Letters, 2008), whose shifts were 0.25 to 0.6 V in size (Sivasubramani et al., VLSI Symposium 2007). No measured shift was compared for W.", "limits": "There is no silicon channel, gate metal or fixed charge, and the layer was put at the interface by hand. The potentials have no explicit long-range electrostatics. PET-MAD's energies favour large dipoles more than r²SCAN's do, so it probably exaggerates differences between layers. The slab's free faces can set its gap. The melt's height is fixed by an assumed volume for each oxide, which the added thickness mostly repeats.", "note": "This is one small glass. Its step scatters from glass to glass by 0.6 to 1.2 V, depending on the layer, so only the mean of many is a prediction. A state's shares are as the DFT code divides it among the atoms, and another division would give other shares.", "zero_of_the_shifts": "The blank only adds HfO₂ to HfO₂, which should shift nothing, yet its vacuum step lies 0.26 ± 0.05 V from that of the stack with no layer, for an unknown cause. So the zero of these shifts is unsure by about that much, and those from the blank were mostly more negative than the measured ones.", "threshold_shift_of_all_cells_V": {"mean": -0.501, "standard_error": 0.077, "cells": 128, "mean_from_the_stack_with_no_layer": -0.236}, "r2SCAN": {"vacuum_step_hafnia_less_silica_eV": -1.192, "slab_gap_eV": 3.111, "highest_filled_state_shares": {"O": 0.95, "Si": 0.0, "Hf": 0.03, "Sr": 0.0, "W": 0.02}, "lowest_empty_state_shares": {"O": 0.38, "Si": 0.0, "Hf": 0.02, "Sr": 0.0, "W": 0.6}, "threshold_shift_V": -0.584, "largest_force_left_eV_per_angstrom": 0.072, "dopants": {"Sr": {"effective_coordination_number": 5.87, "oxygen_bond_angstrom": 2.526, "share_of_its_oxygens_on_Si": 0.5, "share_of_its_oxygens_on_Hf": 0.0}, "W": {"effective_coordination_number": 4.54, "oxygen_bond_angstrom": 1.84, "share_of_its_oxygens_on_Si": 0.16, "share_of_its_oxygens_on_Hf": 0.44}}, "Si_O_Si_bridges": 45, "oxygens_on_one_Si": 6, "O_O_bonds": 0}, "structure_from_the_learned_potentials": {"cell_angstrom": [10.5, 10.5, 31.0], "elements": "O O Si O Si Si Si O O O O Si O O O O O O O Si O Si O Si O Si Si O O Si O Si O O O O O Si O O Si O Si Si O O Si O O O O Si Si O O O Si O Si O O O O O O O O Si O Si Si O O O O O Hf O O Hf Hf Hf O O Hf O O O O O Hf O O Hf Hf Hf Hf O O O O O Hf O Hf O O O Hf O O O O O O O Hf Hf Hf Hf Hf O Hf Hf O O O O O O Hf O O Hf O O O Hf O O Hf O O O Sr W O O O O W W O O O O O W O O O O O W Sr O O O O W O O", "tags": "1010111001001001011010101001001001000011101110100000010011100111011000101121211111112112222112121211112112212112222211111121211111112111122111111111111111111111111111111111", "positions_angstrom": [[3.451, 1.346, 10.185], [4.858, 1.587, 7.801], [4.986, 6.881, 9.676], [4.294, 5.002, 6.879], [0.84, 4.043, 11.592], [3.116, 2.019, 11.622], [1.212, 8.537, 14.206], [9.667, 4.363, 6.284], [8.791, 8.791, 8.427], [1.536, 2.538, 11.78], [9.619, 6.216, 7.947], [8.195, 3.984, 6.904], [4.47, 5.996, 10.955], [8.882, 0.385, 5.332], [7.023, 5.058, 6.548], [10.234, 3.964, 10.409], [2.601, 3.229, 6.068], [3.278, 0.81, 12.697], [7.887, 2.682, 10.772], [2.325, 1.642, 6.168], [0.05, 9.49, 13.704], [7.65, 1.052, 6.178], [4.322, 10.068, 14.788], [9.894, 7.629, 8.683], [5.107, 9.282, 12.407], [5.708, 5.776, 7.136], [1.197, 8.036, 6.408], [9.184, 6.656, 12.827], [0.794, 8.129, 8.005], [0.125, 5.529, 6.853], [5.688, 8.285, 10.08], [8.999, 10.402, 8.433], [2.305, 1.253, 7.772], [2.599, 8.816, 13.355], [0.942, 1.291, 5.426], [7.701, 0.554, 7.73], [5.988, 5.991, 8.724], [3.509, 1.893, 8.678], [6.957, 0.073, 11.155], [7.543, 8.071, 11.72], [3.63, 4.958, 11.926], [0.524, 9.231, 5.555], [6.301, 9.093, 11.312], [3.847, 9.858, 13.282], [0.072, 4.502, 12.957], [8.339, 3.732, 8.501], [10.206, 5.865, 13.795], [3.242, 3.494, 8.688], [4.696, 9.592, 7.244], [5.389, 7.23, 6.474], [7.774, 2.646, 6.125], [4.857, 0.524, 6.543], [4.173, 8.086, 7.152], [8.074, 5.42, 10.724], [3.883, 7.493, 8.646], [3.593, 0.827, 5.559], [8.608, 3.973, 10.094], [7.476, 6.04, 17.207], [8.613, 6.856, 11.335], [1.544, 5.079, 7.513], [6.196, 0.616, 5.645], [9.028, 1.077, 12.516], [4.027, 3.357, 11.763], [9.774, 7.369, 10.299], [0.556, 6.672, 5.787], [9.188, 0.515, 9.903], [2.081, 5.063, 11.377], [10.387, 0.167, 5.912], [2.803, 8.039, 6.291], [2.924, 4.26, 7.283], [8.282, 1.12, 11.129], [10.269, 0.291, 7.523], [5.152, 2.721, 22.384], [8.538, 0.998, 22.877], [6.156, 4.483, 23.844], [2.583, 2.78, 19.122], [1.881, 6.23, 24.821], [5.07, 6.24, 22.446], [3.247, 4.406, 21.056], [1.576, 6.22, 21.059], [6.788, 2.757, 19.115], [3.816, 1.061, 18.762], [5.515, 7.668, 20.071], [8.526, 7.995, 22.838], [9.566, 0.981, 24.599], [0.54, 4.161, 21.189], [1.772, 0.182, 19.221], [6.154, 0.983, 23.851], [8.352, 2.731, 24.945], [3.211, 7.981, 24.782], [7.044, 6.236, 23.226], [5.504, 4.03, 15.4], [4.888, 6.104, 18.265], [1.881, 9.727, 24.824], [4.101, 7.982, 22.862], [7.044, 2.732, 23.226], [1.951, 2.685, 21.021], [8.35, 6.225, 24.941], [5.914, 1.038, 19.64], [0.527, 1.234, 21.43], [10.055, 9.708, 20.347], [10.102, 6.256, 20.35], [9.568, 4.482, 24.586], [10.028, 10.172, 17.661], [6.335, 9.454, 19.575], [3.207, 0.979, 24.772], [0.13, 2.723, 23.882], [3.77, 5.202, 13.535], [7.044, 9.733, 23.229], [8.551, 4.459, 22.871], [2.578, 6.193, 22.921], [8.35, 9.727, 24.952], [0.129, 6.229, 23.885], [0.128, 9.727, 23.894], [6.154, 7.983, 23.853], [0.841, 4.476, 25.659], [4.172, 4.472, 22.936], [4.167, 0.971, 22.923], [6.712, 6.206, 19.193], [9.064, 4.586, 20.878], [3.866, 4.449, 18.928], [8.788, 1.572, 18.958], [9.566, 7.981, 24.594], [9.172, 7.966, 20.88], [3.209, 4.483, 24.771], [0.68, 8.0, 21.644], [3.026, 8.022, 20.964], [2.599, 9.784, 22.931], [7.87, 2.737, 21.09], [4.314, 9.632, 19.133], [3.722, 7.658, 18.932], [5.116, 9.712, 22.34], [0.841, 0.981, 25.668], [9.105, 0.893, 20.888], [7.623, 9.867, 21.194], [0.899, 6.911, 14.142], [7.908, 7.941, 19.33], [1.88, 2.728, 24.819], [0.84, 7.976, 25.666], [7.635, 6.111, 21.208], [1.569, 9.779, 21.05], [2.481, 6.021, 19.29], [3.27, 1.001, 21.031], [2.68, 2.719, 22.969], [0.484, 1.473, 13.955], [9.058, 5.2, 16.996], [1.391, 8.992, 15.789], [6.613, 9.344, 17.607], [5.783, 4.384, 19.852], [0.717, 1.527, 16.624], [9.508, 1.515, 17.109], [3.435, 4.079, 15.134], [6.458, 8.575, 15.107], [4.902, 2.846, 18.043], [1.843, 3.58, 14.594], [2.857, 0.281, 17.083], [10.246, 6.19, 17.669], [5.776, 2.29, 15.946], [1.786, 8.347, 18.342], [7.282, 2.513, 17.099], [6.474, 1.471, 14.601], [3.839, 2.296, 15.395], [9.665, 3.429, 17.049], [1.363, 9.844, 17.47], [8.186, 9.77, 13.89], [8.275, 4.517, 18.991], [4.19, 8.147, 16.86], [5.218, 0.695, 16.884], [9.415, 5.426, 15.155], [5.35, 9.324, 16.232], [8.864, 0.972, 15.575], [3.137, 4.716, 16.756]]}, "structure_after_r2SCAN": {"cell_angstrom": [10.5, 10.5, 31.0], "elements": "O O Si O Si Si Si O O O O Si O O O O O O O Si O Si O Si O Si Si O O Si O Si O O O O O Si O O Si O Si Si O O Si O O O O Si Si O O O Si O Si O O O O O O O O Si O Si Si O O O O O Hf O O Hf Hf Hf O O Hf O O O O O Hf O O Hf Hf Hf Hf O O O O O Hf O Hf O O O Hf O O O O O O O Hf Hf Hf Hf Hf O Hf Hf O O O O O O Hf O O Hf O O O Hf O O Hf O O O Sr W O O O O W W O O O O O W O O O O O W Sr O O O O W O O", "tags": "1010111001001001011010101001001001000011101110100000010011100111011000101121211111112112222112121211112112212112222211111121211111112111122111111111111111111111111111111111", "positions_angstrom": [[3.577, 1.295, 10.154], [4.858, 1.587, 7.801], [5.039, 6.929, 9.655], [4.294, 5.002, 6.879], [1.002, 4.002, 11.446], [3.27, 2.003, 11.572], [1.482, 8.408, 14.079], [9.667, 4.363, 6.284], [8.791, 8.791, 8.427], [1.689, 2.501, 11.618], [9.619, 6.216, 7.947], [8.195, 3.984, 6.904], [4.577, 6.046, 10.943], [8.882, 0.385, 5.332], [7.023, 5.058, 6.548], [10.36, 3.953, 10.292], [2.601, 3.229, 6.068], [3.407, 0.805, 12.665], [8.035, 2.671, 10.8], [2.325, 1.642, 6.168], [0.311, 9.385, 13.662], [7.65, 1.052, 6.178], [4.562, 10.025, 14.659], [9.894, 7.629, 8.683], [5.231, 9.291, 12.254], [5.708, 5.776, 7.136], [1.197, 8.036, 6.408], [9.349, 6.576, 12.804], [0.794, 8.129, 8.005], [0.125, 5.529, 6.853], [5.846, 8.3, 9.982], [8.999, 10.402, 8.433], [2.305, 1.253, 7.772], [2.82, 8.74, 13.184], [0.942, 1.291, 5.426], [7.701, 0.554, 7.73], [5.988, 5.991, 8.724], [3.509, 1.893, 8.678], [7.163, 0.036, 11.156], [7.649, 8.006, 11.708], [3.774, 4.954, 11.869], [0.524, 9.231, 5.555], [6.468, 9.069, 11.247], [4.022, 9.83, 13.182], [0.276, 4.406, 12.835], [8.339, 3.732, 8.501], [10.431, 5.754, 13.683], [3.242, 3.494, 8.688], [4.696, 9.592, 7.244], [5.389, 7.23, 6.474], [7.774, 2.646, 6.125], [4.857, 0.524, 6.543], [4.173, 8.086, 7.152], [8.185, 5.386, 10.712], [3.883, 7.493, 8.646], [3.593, 0.827, 5.559], [8.713, 3.956, 10.073], [7.986, 5.864, 17.069], [8.724, 6.806, 11.338], [1.544, 5.079, 7.513], [6.196, 0.616, 5.645], [9.286, 1.044, 12.457], [4.176, 3.343, 11.702], [9.852, 7.367, 10.292], [0.556, 6.672, 5.787], [9.305, 0.534, 9.864], [2.238, 5.034, 11.274], [10.387, 0.167, 5.912], [2.803, 8.039, 6.291], [2.924, 4.26, 7.283], [8.453, 1.115, 11.125], [10.269, 0.291, 7.523], [5.751, 2.581, 22.172], [9.123, 0.847, 22.66], [6.748, 4.344, 23.627], [3.107, 2.65, 18.929], [2.473, 6.091, 24.603], [5.667, 6.102, 22.231], [3.846, 4.252, 20.849], [2.131, 6.085, 20.873], [7.329, 2.641, 18.875], [4.367, 0.93, 18.568], [6.076, 7.544, 19.863], [9.114, 7.853, 22.621], [10.158, 0.842, 24.381], [1.136, 4.063, 21.031], [2.319, 0.091, 19.015], [6.746, 0.844, 23.634], [8.944, 2.592, 24.728], [3.802, 7.842, 24.565], [7.636, 6.097, 23.008], [5.856, 3.992, 15.095], [5.425, 5.96, 18.078], [2.473, 9.588, 24.607], [4.69, 7.844, 22.644], [7.636, 2.593, 23.009], [2.518, 2.548, 20.834], [8.942, 6.086, 24.724], [6.484, 0.897, 19.388], [1.072, 1.138, 21.194], [10.642, 9.575, 20.173], [10.67, 6.122, 20.13], [10.16, 4.343, 24.368], [10.581, 10.009, 17.55], [6.901, 9.318, 19.314], [3.798, 0.84, 24.554], [0.721, 2.584, 23.665], [3.98, 5.202, 13.457], [7.636, 9.594, 23.012], [9.138, 4.326, 22.66], [3.176, 6.056, 22.711], [8.941, 9.588, 24.734], [0.72, 6.09, 23.668], [0.72, 9.588, 23.676], [6.745, 7.844, 23.635], [1.433, 4.337, 25.441], [4.769, 4.334, 22.726], [4.759, 0.834, 22.712], [7.249, 6.084, 19.008], [9.66, 4.452, 20.684], [4.402, 4.314, 18.756], [9.27, 1.394, 18.713], [10.158, 7.842, 24.377], [9.742, 7.836, 20.654], [3.8, 4.344, 24.553], [1.248, 7.856, 21.449], [3.598, 7.904, 20.761], [3.179, 9.654, 22.71], [8.454, 2.601, 20.878], [4.874, 9.496, 18.936], [4.272, 7.518, 18.722], [5.702, 9.576, 22.135], [1.432, 0.842, 25.45], [9.661, 0.753, 20.673], [8.196, 9.719, 20.968], [1.138, 6.795, 13.987], [8.474, 7.814, 19.106], [2.472, 2.589, 24.601], [1.432, 7.837, 25.448], [8.221, 5.971, 20.993], [2.155, 9.623, 20.828], [3.032, 5.89, 19.115], [3.855, 0.88, 20.814], [3.28, 2.578, 22.763], [0.798, 1.372, 13.772], [9.535, 4.959, 16.888], [1.816, 8.782, 15.654], [7.017, 9.093, 17.341], [6.362, 4.248, 19.648], [1.338, 1.188, 16.351], [10.16, 1.332, 16.959], [3.798, 3.97, 15.006], [6.666, 8.514, 14.817], [5.41, 2.717, 17.86], [2.233, 3.407, 14.433], [3.487, 0.008, 16.923], [10.734, 6.011, 17.43], [6.249, 2.29, 15.723], [2.285, 8.207, 18.247], [7.721, 2.723, 16.835], [6.93, 1.492, 14.354], [4.285, 2.22, 15.346], [10.334, 3.206, 16.94], [1.92, 9.671, 17.298], [8.486, 9.741, 13.82], [8.886, 4.331, 18.802], [4.569, 7.974, 16.651], [5.839, 0.62, 16.638], [9.739, 5.178, 15.031], [5.664, 9.238, 16.04], [9.314, 0.905, 15.502], [3.534, 4.614, 16.624]]}, "run_times": ["melt and quench of 2 cells with the learned potential PET-MAD, 64 runs (172 atoms): 2,326 to 5,954 s each on 4 vCPUs (AMD EPYC, Intel Xeon).", "r²SCAN relaxation, 128 runs (172 atoms): 147 to 1,812 s each on 16 vCPUs (AMD EPYC, Intel Xeon).", "HSE06 single point, 4 runs (172 atoms): 486 to 867 s each on 16 vCPUs (AMD EPYC, Intel Xeon)."]}